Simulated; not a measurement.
{"material": "A stack of α-In₂Se₃ (fourfold side up), α-In₂Se₃ (fourfold side down) and α-In₂Se₃ (fourfold side down), from the bottom, stacked as AcBbA CaAbC BcCaB", "series": ["3 layers of α-In₂Se₃: the stacking changes"], "method": "Plane-wave PAW DFT in VASP, with static nuclei and a dipole correction, for a free-standing stack. It's relaxed in r²SCAN+rVV10 at 380 eV and 9×9 k-points, and again in each of rev-vdW-DF2, optB86b-vdW and LDA, on that method's own lattice. The lattice is the lone layer's. HSE06-D3(BJ) gives single points on the r²SCAN+rVV10 structures, at 350 eV and 6×6 k-points. Levels are generalised Kohn–Sham ones, on the mesh and the lines of symmetry, or for HSE06 on its mesh and at the main method's edges and valleys. Spin–orbit coupling is left out unless it's named, and starts with spin were tried in r²SCAN+rVV10. Each layer's type of structure is assumed, and it may never have been made in that form. The stacking is chosen, and keeps its threefold symmetry. It needn't be the lowest. Where a gap is closed, or so small that the smearing lets charge cross it, those k-points are too few. So unless a doubt says otherwise, the levels there, and any step and moved electrons, are from single points with 30×30 k-points and a smearing of 0.01 eV. So is the binding energy, while the structures keep the usual settings. The FFT grids are set by hand, so that compared runs share them, and VASP warns wherever one is under its accurate size.", "definitions": "A stacking's letters are its planes' sites from the bottom, with capitals for the anions and a space between layers. Two layers are parallel if the sites run the same way from the first plane of each to its second. The binding energy is against the layers alone on the same lattice, per area of one interface, and a spacing is between the facing planes of atoms. The potential's step is the electrostatic potential in the vacuum above less that below, and so is positive where the dipole points up. An electron's vacuum level is that much higher below than above. The polarisation is the dipole per area, which is ε₀ times the step. The moved electrons are those that cross the middle of a gap as the layers are put together.", "known_errors": ["Against measurements, r²SCAN+rVV10's mean absolute error, as a share of their mean, is 16% for the steps of BN's and four dichalcogenides' parallel stacks of 2 to 6 layers (chiefly Wang et al., arXiv:2108.07659, and Cao et al., arXiv:2407.20303; 14 values, mostly too low; 18% in changes between like cases, with 13 of 16 the right way; mark met); 0.3% for hexagonal layers' lattice constants, against their bulk crystals' (11 values, mostly too high; 2.2% in changes between like cases, with 53 of 53 the right way; mark met); 1.6% for the distances between layers' middles, against their bulk crystals' (13 values, mostly too high; 3.4% in changes between like cases, with 67 of 67 the right way; mark met). The marks are our own, and were set beforehand.", "r²SCAN+rVV10's steps are 10% off measured ones in bilayers and 20% in thicker stacks, for BN and dichalcogenides. It puts MoS₂'s above those of WS₂, MoSe₂ and WSe₂, where the one study of all four puts it lowest.", "The LDA has no long-range dispersion. Its binding energies in an early sample of bilayers differ from r²SCAN+rVV10's by 34% (144 cases, mostly below, and 50% at worst).", "Band edges and gaps weren't checked against measurements. These methods' gaps, HSE06's included, are usually under a free layer's quasiparticle gap."], "doubts": ["Some of these results are doubtful; see the notes after them."], "layers": [{"layer": "α-In₂Se₃ (fourfold side up)", "structure": "of α-In₂Se₃'s type", "r²SCAN+rVV10": {"own_lattice_constant_A": 4.028, "strain_percent": 0.0, "size_of_its_own_step_V": 1.364}}, {"layer": "α-In₂Se₃ (fourfold side down)", "structure": "of α-In₂Se₃'s type", "r²SCAN+rVV10": {"own_lattice_constant_A": 4.028, "strain_percent": 0.0, "size_of_its_own_step_V": 1.364}}], "each_layer_against_the_one_below": ["antiparallel", "parallel"], "lattice_constant_A": {"r²SCAN+rVV10": 4.028, "rev-vdW-DF2": 4.057, "optB86b-vdW": 4.047, "LDA": 3.982}, "binding_energy_meV_per_A2": {"r²SCAN+rVV10": 15.41, "LDA": 10.49}, "spacings_from_the_bottom_A": {"r²SCAN+rVV10": [3.128, 3.141], "rev-vdW-DF2": [3.022, 3.044], "optB86b-vdW": [3.021, 3.042], "LDA": [2.892, 2.919]}, "potential's_step_mV": {"r²SCAN+rVV10": -974.7, "rev-vdW-DF2": -634.1, "optB86b-vdW": -666.5, "LDA": -679.9}, "methods_agree_on_its_sign": "yes", "polarisation_pC_per_m": {"r²SCAN+rVV10": -8.63, "rev-vdW-DF2": -5.614, "optB86b-vdW": -5.901, "LDA": -6.02}, "rise_of_the_mean_potential_at_the_atoms_from_each_layer_to_the_next_mV": {"r²SCAN+rVV10": [115.4, -1098.1], "rev-vdW-DF2": [155.6, -805.4], "rev-vdW-DF2 with spin–orbit coupling": [153.3, -799.2], "optB86b-vdW": [149.9, -830.6], "LDA": [172.8, -873.7]}, "electrons_moved_up_across_each_gap_1e12_per_cm2": {"r²SCAN+rVV10": [-2.72, -6.7]}, "note_on_the_edges": "In r²SCAN+rVV10, rev-vdW-DF2, rev-vdW-DF2 with spin–orbit coupling, optB86b-vdW and LDA the filled and empty bands cross or nearly touch, so there is little or no gap.", "r²SCAN+rVV10_structure": {"cell_A": [[3.4881, -2.0138, 0.0], [3.4881, 2.0138, 0.0], [0.0, 0.0, 41.0]], "fractional_positions": {"Se": "0.0000 0.0000 0.1766; 0.3333 0.3333 0.2498; 0.0000 0.0000 0.3414; 0.6667 0.6667 0.4176; 0.0000 0.0000 0.5092; 0.6667 0.6667 0.5822; 0.3333 0.3333 0.6588; 0.6667 0.6667 0.7503; 0.3333 0.3333 0.8235", "In": "0.6667 0.6667 0.2087; 0.3333 0.3333 0.3110; 0.0000 0.0000 0.4478; 0.3333 0.3333 0.5501; 0.6667 0.6667 0.6890; 0.0000 0.0000 0.7913"}}, "notes_on_the_results": {"doubts": ["In r²SCAN+rVV10, rev-vdW-DF2, rev-vdW-DF2 with spin–orbit coupling, optB86b-vdW and LDA the gap of the stack is under 0.15 eV, or closed (bands that overlap can show as a negative gap, or as a small positive one). So small a gap is rough, since the k-mesh and the smearing can move it by a few hundredths of an eV or more.", "No result for HSE06: VASP's electrons didn't converge."]}, "run_times": ["r²SCAN+rVV10 relaxation in VASP, 3 runs (5 atoms): 115 to 306 s each on 8 vCPUs (AMD EPYC, Intel Xeon).", "r²SCAN+rVV10 relaxation in VASP, 2 runs (15 atoms): 352 to 1,863 s each on 16 vCPUs (AMD EPYC).", "r²SCAN+rVV10 single point and bands in VASP, 2 runs (15 atoms): 508 to 1,874 s each on 32 vCPUs (AMD EPYC, Intel Xeon).", "r²SCAN+rVV10 single points in VASP (5 atoms): 318 s on 32 vCPUs (Intel Xeon).", "rev-vdW-DF2 relaxation in VASP, 3 runs (5 to 15 atoms): 144 to 1,638 s each on 8 vCPUs (AMD EPYC).", "rev-vdW-DF2 single point and bands in VASP (15 atoms): 328 s on 16 vCPUs (AMD EPYC).", "rev-vdW-DF2 single point and bands with spin–orbit coupling in VASP, 2 runs (15 atoms): 1,350 to 3,364 s each on 32 vCPUs (AMD EPYC, Intel Xeon).", "rev-vdW-DF2 single point and bands in VASP (15 atoms): 333 s on 32 vCPUs (AMD EPYC).", "rev-vdW-DF2 single points in VASP (5 atoms): 93 s on 16 vCPUs (AMD EPYC).", "optB86b-vdW relaxation in VASP, 3 runs (5 to 15 atoms): 130 to 872 s each on 8 vCPUs (AMD EPYC, Intel Xeon).", "optB86b-vdW single point and bands in VASP (15 atoms): 483 s on 16 vCPUs (Intel Xeon).", "optB86b-vdW single point and bands in VASP (15 atoms): 472 s on 32 vCPUs (AMD EPYC).", "optB86b-vdW single points in VASP (5 atoms): 218 s on 16 vCPUs (Intel Xeon).", "LDA relaxation in VASP, 3 runs (5 to 15 atoms): 52 to 715 s each on 8 vCPUs (AMD EPYC).", "LDA single point and bands in VASP (15 atoms): 667 s on 16 vCPUs (AMD EPYC).", "LDA single point and bands in VASP (15 atoms): 357 s on 32 vCPUs (Intel Xeon).", "LDA single points in VASP (5 atoms): 195 s on 16 vCPUs (Intel Xeon).", "r²SCAN+rVV10 single points with spin in VASP (15 atoms): 1,537 s on 16 vCPUs (AMD EPYC).", "r²SCAN+rVV10 single points of the layers, together and alone, in VASP (15 atoms): 1,840 s on 32 vCPUs (Intel Xeon).", "hybrid's single point in VASP, with no result as it passed its time limit: 28,804 s on 32 vCPUs (AMD EPYC).", "hybrid's single point in VASP, with no result: 21,813 s on 60 vCPUs (Intel Xeon)."]}